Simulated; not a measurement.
{"formula": "YNi2P2", "space_group": "I4/mmm", "property": "orbital make-up of the electronic states", "method": {"name": "r²SCAN, with Löwdin's projections of the states", "program": "our DFT code", "known_error": "In our tests on 61 crystals, our DFT code and VASP agreed within 0.05 eV on a centre and 1 point on a share nine times in ten, but another choice of orbitals often changes a share by 10 to 60% of itself, and typically moves a centre by 0.1 eV, or by 0.3 for an early metal's d and 0.7 for a metal's p."}, "notes": ["Our DFT code projects the states on free atoms' orbitals, made orthogonal by Löwdin's method, and our own script averages over energy, so counts and shares are approximate.", "A shell's centre is the mean energy of the middle 80% of its filled states, over all its element's atoms, and its marks are the means around their 10% and 90% points. Its count includes its share of the bonds, so a formally empty shell has one too.", "Energies are from the Fermi level, and states are counted down to −12 eV, or −17 for Y 4d and P 3p. A shell may have gaps between its marks, so its centre is a mean and needn't be a level. Weight in a distant band can pull a mark far out, and the centre too.", "Densities of states are of both spins, and are converged to about 5%, except beside narrow peaks and in dips. Those at the Fermi level are averaged over about 0.1 eV, so beside a steep edge they take in its tail.", "The rest of the states lies in shells that aren't named, such as most elements' outer s, or in no orbital, as between the atoms. Most metals' empty p shells aren't projected on, so their neighbours' counts and shares take in part of that weight.", "The d shell of Y is wide enough to take in part of the neighbours' states, so its weight in the filled states and at the Fermi level can be too high."], "values": {"filled_shells": {"Y 4d": {"electrons_per_atom": 2.3, "centre_eV": -3.77, "lower_mark_eV": null, "upper_mark_eV": -0.6}, "Ni 3d": {"electrons_per_atom": 8.9, "centre_eV": -2.53, "lower_mark_eV": -4.7, "upper_mark_eV": -0.9}, "P 3p": {"electrons_per_atom": 3.7, "centre_eV": -5.35, "lower_mark_eV": -7.9, "upper_mark_eV": -2.1}}, "states_at_the_fermi_level_per_eV_per_atom": 0.3, "mean_states_per_eV_per_atom_in_ranges_from_the_fermi_level": {"−1.5 to 0 eV": 0.66, "−0.3 to 0 eV": 0.37, "0 to 0.3 eV": 0.25, "0 to 1.5 eV": 0.32}, "shares_at_the_fermi_level_percent": {"Ni 3d": 48, "P 3p": 24, "Y 4d": 19, "the rest": 9}, "states_at_the_fermi_level_per_eV_per_atom_of_its_element": {"Y 4d": 0.29, "Ni 3d": 0.36, "P 3p": 0.18}}, "structure": {"cell": {"a": 3.864, "c": 9.327}, "sites": [["Y", "2a", 0, 0, 0], ["Ni", "4d", 0, 0.5, 0.25], ["P", "4e", 0, 0, 0.3757]], "relaxed_in": "r²SCAN", "starting_structure": "a calculated one from the Materials Project"}, "ground_state": {"method": "r²SCAN", "program": "our DFT code", "energy_above_hull_meV_per_atom": 0, "magnetic_order": "none"}, "notes_on_the_results": {"notes": ["Part of Y 4d lies far down, among the s bands, which pull its lower mark down to −10.7 eV, so that isn't given as a value.", "Within 1.5 eV of the Fermi level the density of states, per eV and atom and averaged over about 0.1 eV, is highest (1.33) at −0.80 eV. It stays above half of that from −1.13 to −0.63 eV. Within 1.5 eV of the Fermi level it is lowest (0.18) at +0.60 eV."]}, "run_times": {"this_property": ["Our DFT code, r²SCAN single point with density of states (5 atoms, 10×10×10 k-mesh, 18×18×18 k-mesh for the density of states): 17 s on 4 vCPUs (AMD EPYC)."]}}